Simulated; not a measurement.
{"formula": "Ti3Au4In", "space_group": "P4/mmm", "property": "relaxed structure and formation energy", "method": {"name": "r²SCAN", "program": "our DFT code", "known_error": "On alloys and other crystals with few anions or none in our tests, it missed measured formation enthalpies by 0.05 eV per atom and volumes by 1.5% on average. Its competing phases and elements may have used any of our builds. Put on one zero, their energies agreed within 0.13 meV per atom in nine of ten, but about one magnetic run in fifty ended in another state."}, "notes": ["A learned potential took the relaxation's first steps, and DFT finished it. No distortion of lower symmetry was looked for, except any that an order of spins or orbitals brings, so the crystal may be unstable against one.", "The values with spin–orbit coupling rest on a further run, with no atom moved and the spins started along c. All the others leave it out. In our tests on six compounds, our DFT code and VASP differed by 0.01 eV per atom on average in the coupling's effect on the formation energy.", "The hull is built from a list of measured and predicted phases of these elements, in the same method. Most of those were relaxed by a learned potential and then loosely by DFT, which in a few left the potential's cell as it was.", "In our tests the cohesive energies of 22 transition metals missed by 0.4 eV per atom on average, and a compound carries its elements' errors in proportion.", "The states at the Fermi level are averaged over about 0.1 eV.", "A label such as Ti1 counts that element's sites, in the structure's order.", "The formation energy is relative to ω-Ti (lower in r²SCAN than its usual form), fcc Au and tetragonal In.", "Our list of phases has no other structure of this formula, so none was compared.", "r²SCAN can give a metal moments that are too large, or that the real one lacks, and can choose the wrong order."], "values": {"formation_energy_eV_per_atom": -0.386, "energy_above_hull_meV_per_atom": 62, "cohesive_energy_eV_per_atom": 4.15, "band_gap_eV": 0.0, "states_at_fermi_level_per_eV_per_atom": 0.64, "unenhanced_sommerfeld_coefficient_mJ_per_K2_per_mol_of_atoms": 1.5, "density_g_per_cm3": 12.32, "volume_Å3_per_atom": 17.62, "magnetic_order": "ferromagnetic", "kind_of_order_is_decided_in_this_method": true, "net_moment_μB_per_formula_unit": 3.49, "formation_energy_with_spin_orbit_eV_per_atom": -0.412, "band_gap_with_spin_orbit_eV": 0.0, "states_at_fermi_level_with_spin_orbit_per_eV_per_atom": 0.63, "dimensions_of_bonding": 3, "is_polar": false, "nearest_neighbours_Å": {"Ti–Au": 2.83, "Au–In": 2.92}, "neighbours": {"Ti1": "8 Au at 2.83 Å and 4 Ti at 3.04 Å [cuboctahedron]", "Ti2": "8 Au at 2.92 Å and 4 In at 3.04 Å [cuboctahedron]", "Ti3": "8 Au at 2.83 Å and 4 Ti at 3.04 Å [cuboctahedron]", "Au": "6 Ti (4 at 2.83 and 2 at 2.92 Å), 2 In at 2.92 Å and 4 Au at 3.04 Å [cuboctahedron]", "In": "8 Au at 2.92 Å and 4 Ti at 3.04 Å [cuboctahedron]"}, "lowest_mixture_of_other_formulas": [{"formula": "TiAu", "space_group": "Pmma", "share_of_atoms": 0.625, "formation_energy_eV_per_atom": -0.478, "structure_is_from": "the Materials Project"}, {"formula": "AuIn2", "space_group": "Fm-3m", "share_of_atoms": 0.188, "formation_energy_eV_per_atom": -0.312, "structure_is_from": "the Materials Project"}, {"formula": "TiAu2", "space_group": "Cmcm", "share_of_atoms": 0.188, "formation_energy_eV_per_atom": -0.489, "structure_is_from": "our own calculations"}], "energy_above_that_mixture_meV_per_atom": 62}, "structure": {"cell": {"a": 4.296, "c": 7.639}, "sites": [["Ti", "1a", 0, 0, 0], ["Ti", "1b", 0, 0, 0.5], ["Ti", "1c", 0.5, 0.5, 0], ["Au", "4i", 0, 0.5, 0.2417], ["In", "1d", 0.5, 0.5, 0.5]], "relaxed_in": "r²SCAN", "before_relaxation": {"source": "a calculated one from the Alexandria database", "space_group": "P4/mmm", "cell": {"a": 4.363, "c": 7.554}, "sites": [["Ti", "1a", 0, 0, 0], ["Ti", "1b", 0, 0, 0.5], ["Ti", "1c", 0.5, 0.5, 0], ["Au", "4i", 0, 0.5, 0.241], ["In", "1d", 0.5, 0.5, 0.5]]}}, "run_times": {"relaxation_and_ground_state": ["The learned potential PET-MAD, first guess at the structure, which DFT may not use (8 atoms): 13 s on 4 vCPUs (Intel Xeon).", "Our DFT code, r²SCAN single point, 11 runs (8 atoms): from 6 s (300 k-points, light settings) to 42 s (300 k-points, spin-polarised, light settings) on 4 vCPUs (AMD EPYC), summing to 3.7 min.", "Our DFT code, r²SCAN single point, 8 runs (16 atoms, spin-polarised, light settings): from 12 s (150 k-points) to 27 s (200 k-points) on 16 vCPUs (AMD EPYC), summing to 2.9 min.", "Our DFT code, r²SCAN relaxation, 2 runs (8 atoms, spin-polarised): 17 s (294 k-points, 6 steps) and 33 s (640 k-points, 5 steps) on 16 vCPUs (Intel Xeon).", "Our DFT code, r²SCAN single point with band energies (8 atoms, 640 k-points, bands at 160 k-points, spin-polarised): 18 s on 16 vCPUs (AMD EPYC).", "Our DFT code, r²SCAN single point with density of states (8 atoms, 128 k-points, 1,024-point k-mesh for the density of states, spin-polarised): 11 s on 16 vCPUs (AMD EPYC).", "Our DFT code, r²SCAN+SOC single point with density of states (8 atoms, 128 k-points, 1,024-point k-mesh for the density of states): 40 s on 16 vCPUs (Intel Xeon).", "Together these used 94 vCPU-minutes."]}}